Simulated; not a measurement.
{"formula": "CaTaNi10", "space_group": "Pmmm", "property": "magnetocrystalline anisotropy and orbital moments", "method": {"name": "r²SCAN with spin–orbit coupling, in the projected form, by second variation, summed by tetrahedra, without the spins' canting", "program": "dft", "known_error": "On 20 ferromagnetic metals in our tests, given their measured structures and orders, it had the measured easy direction for 16 and the anisotropy constant within a factor of two for 10, but another order can reverse its sign. r²SCAN has no unique form for spins that can tilt. On 60 random magnets with small cells, in the DFT code but with smearing, older PAW data and coarser k-meshes, the spin–orbit part in its multicollinear form, which we trust less, differed from the projected form's by a median of 21%, and had the other sign for 6."}, "notes": ["With so heavy an element, second variation can be a third off a self-consistent result.", "The anisotropy is for 0 K, and includes the dipolar energy. We haven't tested the orbital moments against measurements.", "An element's sites are numbered as they come in the structure.", "The remaining notes are on the crystal's structure and ground state.", "r²SCAN can give a metal moments that are too large, or that the real one lacks, and can choose the wrong order."], "caution": "Some of these results are doubtful; see the notes after them.", "structure": {"cell": {"a": 3.91, "b": 4.726, "c": 8.2}, "sites": [["Ca", "1a", 0, 0, 0], ["Ta", "1g", 0, 0.5, 0.5], ["Ni", "1d", 0.5, 0, 0.5], ["Ni", "1f", 0.5, 0.5, 0], ["Ni", "2q", 0, 0, 0.3443], ["Ni", "2r", 0, 0.5, 0.184], ["Ni", "4v", 0.5, 0.2581, 0.2633]], "relaxed_in": "r²SCAN", "starting_structure": "a calculated one from the Alexandria database"}, "values": {"anisotropy_constant_MJ_per_m3": 0.1, "anisotropy_energy_meV_per_magnetic_atom": 0.0097, "easy_axis": "a", "hard_axis": "b", "direction_is_clear_of_the_k_point_error": false, "spin_magnetisation_T": 0.28, "orbital_moments_μB": {"spins along a": {"Ta": 0.006, "Ni1": 0.032, "Ni2": 0.047, "Ni3": 0.014, "Ni4": 0.022, "Ni5": 0.035}, "spins along c": {"Ta": 0.0, "Ni1": 0.043, "Ni2": 0.043, "Ni3": 0.019, "Ni4": 0.029, "Ni5": 0.03}}}, "ground_state": {"method": "r²SCAN", "program": "dft", "energy_above_hull_meV_per_atom": 103, "magnetic_order": "ferromagnetic"}, "notes_on_the_results": {"notes": ["Spin–orbit coupling is added to the collinear state by second variation. In r²SCAN the spin moments within atomic spheres are Ca −0.04, Ta −0.11, Ni1 0.52, Ni2 0.51, Ni3 0.32, Ni4 0.39, Ni5 0.48 μB.", "The easiest direction comes out as a. Spins along c cost 0.0097 meV per magnetic atom more, and along b, the hardest, 0.0253. The barrier between the first two is K = 0.103 MJ/m³, to within about 0.054 from the k-points and how they are summed. K is too near its error, so which direction is easier isn't settled.", "In meV per magnetic atom, the energy along c less that along a is made of +0.0130 from spin–orbit coupling in second variation with smearing, −0.0038 from removing the smearing and +0.0005 from the dipolar fields between the atoms (without a sample's shape). Half the change in each element's spin–orbit energy is Ca +0.0001, Ta +0.0034, Ni +0.0118. That splits what two elements cause together equally between them, and would add up to the first part if second order were exact.", "Orbital moments are means over a site's atoms, projected on orthogonalised (Löwdin) atomic orbitals, in second variation, and positive where parallel to the atom's spin.", "The anisotropy field 2|K|/M would be 0.93 T and the hardness 1.29, but no field, magnetic hardness or energy product is given as a value, since K's sign isn't settled.", "The dipolar part is summed over the spin density of the run without spin–orbit coupling. It leaves out each atom's field on itself, taking an atom to be all the points that lie nearest to it.", "In its projected form, r²SCAN sees the spin density only along the direction that is being tested, so a tilt of the spins away from that direction has no exchange field. Symmetry lets the spins cant when they lie along some of these directions. The projected form leaves out the energy of that canting, which can exceed the whole anisotropy, and reverse its sign.", "The finest k-mesh has 2,048 points. The directions' energies are summed on it by tetrahedra, which have no smearing but converge more slowly with the k-mesh. The density, the spin and orbital moments and the elements' shares have a Gaussian smearing of 0.1 eV. The PAW data and the cutoff, of 528 eV, are the defaults of the DFT code."]}, "run_times": {"this_property": ["r²SCAN single point (12 atoms, 256 k-points, spin-polarised): 53 s on 8 vCPUs (Intel Xeon).", "NumPy and SciPy, dipolar sum over the spin density: 8 s on 8 vCPUs (Intel Xeon).", "r²SCAN single point with force-theorem magnetic anisotropy, continued from the converged state (12 atoms, 256 k-points, 2,048-point k-mesh for the non-self-consistent bands, spin-polarised): 17 min on 8 vCPUs (Intel Xeon).", "Together these used 2.4 vCPU-hours."]}}